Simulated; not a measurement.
{"formula": "Cs2SnIBr3", "space_group": "I4mm", "property": "refractive index and optical absorption", "method": {"name": "r²SCAN+rVV10 by independent particles, moved to HSE06's gap, without excitons, local fields, phonons or spin–orbit coupling", "program": "dft", "known_error": "In our tests on 54 crystals with direct gaps over 1.2 eV, it missed the refractive index measured below the gap by 3% on average, while Abbe numbers were about a quarter too high, and absorption near the edge was often only half the measured."}, "notes": ["If p, d or f levels of I form a band edge, spin–orbit coupling mixes them, which can shrink the spread between polarisations.", "The onsets share the error of HSE06's gap. In our tests on 31 oxides and halides of Zn, Cd, Ga, In, Ge, Sn or Sb, HSE06's gap was nearly always narrower than the measured one, by 0.55 eV on average.", "If this is a halide perovskite, its gap with the coupling is far too narrow: in our tests by 0.5 eV with germanium, and in static cubic cells by 1.1 to 2.1 with tin and 1.5 with lead.", "Coordinates of k are in the reciprocal axes of the conventional cell.", "The remaining notes are on the crystal's structure and ground state.", "The gap of a halide in r²SCAN+rVV10 is typically 25 to 35% too narrow, by our tests.", "With spin–orbit coupling a gap in r²SCAN+rVV10 is usually too narrow, so it needn't be nearer the real one than the gap without."], "caution": "Some of these results are doubtful; see the notes after them.", "structure": {"cell": {"a": 5.752, "c": 18.494}, "sites": [["Cs", "2a", 0, 0, 0], ["Cs", "2a", 0, 0, 0.2721], ["Sn", "2a", 0, 0, 0.6259], ["I", "2a", 0, 0, 0.7999], ["Br", "2a", 0, 0, 0.4697], ["Br", "4b", 0, 0.5, 0.1304]], "relaxed_in": "r²SCAN+rVV10", "starting_structure": "a calculated one from the Open Quantum Materials Database"}, "values": {"refractive_index_at_long_wavelengths": 2.14, "electronic_permittivity": 4.58, "refractive_index_at_589_nm": 2.16, "refractive_index_at_589_nm_by_polarisation": {"across c": 2.22, "along c": 2.09}, "birefringence_at_long_wavelengths": 0.24, "birefringence_at_589_nm": 0.131, "abbe_number": null, "onset_of_direct_absorption_at_1_per_μm_eV": 1.53, "onset_above_band_gap_eV": 0.0, "onset_of_direct_absorption_at_10_per_μm_eV": 2.37, "direct_absorption_at_589_nm_per_μm": 9.3, "efficiency_of_an_ideal_solar_cell_0.5_μm_thick_by_direct_absorption_percent": 31.6}, "ground_state": {"method": "r²SCAN+rVV10", "program": "dft", "energy_above_hull_meV_per_atom": 12, "magnetic_order": "none"}, "notes_on_the_results": {"notes": ["Every transition is moved up by 0.29 eV, which makes the least direct gap 1.53 eV, as in HSE06. That is also its band gap.", "The transition across r²SCAN+rVV10's least direct gap, at the zone-boundary point k = (0.5, 0.5, 0), is allowed: its Kane energy 2|p|²/m is 3.84 eV, as a mean over polarisations (5.8 across c and 0.00 along c). Another strong transition lies only 0.09 eV higher, and isn't counted.", "Some polarisation reaches 1 per μm at 1.53 eV, and at 2.80 eV all of them do, a spread of 1.27 eV. By axis, it is first reached at 1.53 eV across c and 2.80 eV along c.", "Up to 9 eV, the mean ε₂, smoothed by 0.1 eV, has 7 peaks, of which the lowest in energy and the most prominent are 2.3 at 1.8 eV, 3.1 at 3.1 eV, 3.4 at 4.9 eV and 3.3 at 7.8 eV.", "Light of 589 nm lies above the direct gap, so the index there is the real part of a complex one, which we haven't tested and which can change fast with the wavelength. The mean index doesn't rise from 656 nm to 486, where it is 2.23 and 2.14, so it has no Abbe number.", "Sunlight (AM1.5G) offers 28.0 mA/cm² above the band gap of 1.53 eV, of which a film 500 nm thick on a mirror, with no reflection at its front, absorbs 27.8. With only the radiative loss of a perfect absorber with that gap, a film's efficiency would be 31.6%.", "Spin–orbit coupling, which is left out, narrows the least direct gap by 0.19 eV, and may move the onsets by as much. The absorption at 589 nm could then be much stronger."]}, "run_times": {"this_property": ["HSE06 single point with band energies (7 atoms, 75 k-points, bands at 2 k-points): 16 s on 16 vCPUs (AMD EPYC).", "r²SCAN+rVV10 single point with independent-particle optics (7 atoms, 75 k-points, 86 bands, k·p interpolation between the k-points): 35 s on 4 vCPUs (Intel Xeon).", "r²SCAN+rVV10 single point with independent-particle optics (7 atoms, 75 k-points, 1 k-point for the optics, 14 empty bands): 28 s on 4 vCPUs (Intel Xeon).", "Together these used 8.5 vCPU-minutes."]}}